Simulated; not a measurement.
{"formula": "KTlBeF6", "space_group": "P2_1/m", "property": "refractive index and optical absorption", "method": {"name": "r²SCAN by independent particles, moved to HSE06's gap, without excitons, local fields, phonons or spin–orbit coupling", "program": "dft", "known_error": "In our tests on 54 crystals with direct gaps over 1.2 eV, it missed the refractive index measured below the gap by 3% on average, while Abbe numbers were about a quarter too high, and absorption near the edge was often only half the measured."}, "notes": ["If p, d or f levels of Tl form a band edge, spin–orbit coupling mixes them, which can brighten a weak or forbidden transition, though not one that parity forbids, and can shrink the spread between polarisations.", "The onsets rest on HSE06's gap, which is too narrow in such halides, and leave out excitons, which lower a real edge and so take back part of that error. In our tests on five, that gap lay from 1.5 eV under the measured edge of absorption to 0.3 above it.", "The remaining notes are on the crystal's structure and ground state.", "The gap of a halide in r²SCAN is typically 25 to 35% too narrow, by our tests."], "structure": {"cell": {"a": 6.363, "b": 5.773, "c": 6.782, "beta": 112.68}, "sites": [["K", "2e", 0.064, 0.25, 0.2096], ["Tl", "2e", 0.3883, 0.25, 0.8231], ["Be", "2e", 0.7612, 0.25, 0.5352], ["F", "2e", 0.5353, 0.25, 0.5657], ["F", "2e", 0.9712, 0.25, 0.7485], ["F", "4f", 0.222, 0.5345, 0.5978], ["F", "4f", 0.3192, 0.0008, 0.0431]], "relaxed_in": "r²SCAN", "starting_structure": "a guess, made by putting other elements into another crystal's structure, and relaxing or resizing it with learned potentials"}, "values": {"refractive_index_at_long_wavelengths": 1.54, "electronic_permittivity": 2.36, "refractive_index_at_589_nm": 1.55, "refractive_index_at_589_nm_by_polarisation": {"at 53° from a": 1.54, "at 30° from c": 1.55, "along b": 1.57}, "birefringence_at_long_wavelengths": 0.024, "birefringence_at_589_nm": 0.025, "abbe_number": 51, "onset_of_direct_absorption_at_1_per_μm_eV": 5.63, "onset_above_band_gap_eV": 0.27, "onset_of_direct_absorption_at_10_per_μm_eV": 5.85, "direct_absorption_at_589_nm_per_μm": 0, "efficiency_of_an_ideal_solar_cell_0.5_μm_thick_by_direct_absorption_percent": 0.0}, "ground_state": {"method": "r²SCAN", "program": "dft", "energy_above_hull_meV_per_atom": 0, "magnetic_order": "none"}, "notes_on_the_results": {"notes": ["Every transition is moved up by 1.41 eV, which makes the least direct gap 5.44 eV, as in HSE06. The band gap in HSE06 is 5.36 eV, and without phonons nothing is absorbed between the two.", "The transition across r²SCAN's least direct gap, at Γ, is weak: its Kane energy 2|p|²/m is 0.15 eV, as a mean over polarisations. That is summed over the 2 transitions within about 0.03 eV of the lowest. The first transition at that point whose mean Kane energy is 1 eV or more lies 0.22 eV higher.", "Some polarisation reaches 1 per μm at 5.49 eV, and at 5.72 eV all of them do, a spread of 0.23 eV. The first polarisation lies along b and the last at 8° from c, 90° apart.", "Up to 12 eV, the mean ε₂, smoothed by 0.1 eV, has peaks of 1.6 at 6.4 eV, 1.1 at 8.9 eV and 1.1 at 9.7 eV."]}, "run_times": {"this_property": ["HSE06 single point with band energies (18 atoms, 24 k-points, bands at 4 k-points): 21 s on 16 vCPUs (Intel Xeon).", "r²SCAN single point with independent-particle optics (18 atoms, 72 k-points, 36-point k-mesh for the optics, 118 bands, k·p interpolation between the k-points): 72 s on 4 vCPUs (AMD EPYC).", "r²SCAN single point with independent-particle optics (18 atoms, 72 k-points, 1 k-point for the optics, 31 empty bands): 12 s on 4 vCPUs (AMD EPYC).", "Together these used 11 vCPU-minutes."]}}